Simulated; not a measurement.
{"formula": "FeV5O12", "space_group": "P1", "property": "band gap and magnetic moments under pressure", "method": {"name": "r²SCAN+U (U = 2.5 eV on Fe and 1 eV on V), from cells of slightly less and more volume with the shape and atoms relaxed, at 0 K", "program": "dft", "known_error": "In our tests of r²SCAN on nine mostly stiff crystals without moments, the gap's dE/d ln V was on average 1.0 eV from the measured one and its dE/dP 7 meV per GPa, though a soft crystal's error per GPa can be many times that, and those tests say nothing of a magnet's slopes."}, "notes": ["The remaining notes are on the crystal's structure and ground state.", "Another structure of this formula, one from our own calculations in space group P-1, lies 11 meV per atom below the crystal.", "In our tests on oxides, the gap in r²SCAN with a U missed measured ones by 0.5 eV on average, and was about as often too wide as too narrow.", "r²SCAN+U can choose the wrong magnetic order, or give one to a crystal that really has none.", "With a U, an order of the d orbitals can distort a crystal far more than it really does."], "structure": {"cell": {"a": 5.784, "b": 6.705, "c": 6.725, "alpha": 84.08, "beta": 74.85, "gamma": 75.09}, "sites": [["Fe", "1a", 0, 0, 0], ["V", "1a", 0.0129, 0.8793, 0.5245], ["V", "1a", 0.4919, 0.2974, 0.2982], ["V", "1a", 0.5047, 0.1709, 0.824], ["V", "1a", 0.5185, 0.6965, 0.7017], ["V", "1a", 0.9994, 0.4741, 0.1145], ["O", "1a", 0.0293, 0.9997, 0.2978], ["O", "1a", 0.1256, 0.2726, 0.9517], ["O", "1a", 0.1941, 0.4426, 0.2835], ["O", "1a", 0.3119, 0.7396, 0.5402], ["O", "1a", 0.4106, 0.8892, 0.8712], ["O", "1a", 0.4791, 0.1891, 0.5338], ["O", "1a", 0.5309, 0.4637, 0.8172], ["O", "1a", 0.6022, 0.1245, 0.1065], ["O", "1a", 0.7018, 0.4597, 0.2521], ["O", "1a", 0.8153, 0.7106, 0.5539], ["O", "1a", 0.8833, 0.0473, 0.7189], ["O", "1a", 0.9893, 0.7023, 0.9924]], "relaxed_in": "r²SCAN+U (U = 2.5 eV on Fe and 1 eV on V)", "starting_structure": "a calculated one from the Alexandria database"}, "values": {"gap_slope_with_pressure_meV_per_GPa": -22.6, "gap_slope_with_log_volume_eV": 1.54, "least_direct_gap_slope_with_log_volume_eV": 1.08, "log_moment_slope_with_log_volume": -0.08, "hydrostatic_bulk_modulus_GPa": 68.0}, "ground_state": {"method": "r²SCAN+U", "program": "dft", "energy_above_hull_meV_per_atom": 48, "band_gap_eV": 0.27, "magnetic_order": "ferromagnetic"}, "notes_on_the_results": {"notes": ["With 1% less and more volume (steps of 0.01 in ln V), and the shape and atoms relaxed, in the same magnetic order, the pressure changes by +0.69 and −0.67 GPa, which is a bulk modulus of 68.0 GPa. Each 1% of volume changes a by 0.29%, b by 0.30% and c by 0.35%, and the angles too.", "The r²SCAN+U gap changes by −15 meV when squeezed and by +16 meV when stretched, so dE/d ln V is 1.54 eV and dE/dP is −22.6 meV per GPa.", "The least direct gap changes by −10 meV when squeezed and by +12 meV when stretched, so its dE/d ln V is 1.08 eV and its dE/dP is −15.9 meV per GPa.", "The integral of the spin density's size, which is 0.43 μB per atom, changes by +0.08% when squeezed and by −0.09% when stretched, so d ln m/d ln V is −0.08. The net moment doesn't change.", "The remaining notes are on the crystal's structure and ground state.", "The crystal's relaxation began in space group C2 with 18 atoms in the primitive cell, and didn't keep that symmetry."]}, "run_times": {"this_property": ["r²SCAN+U relaxation in a fixed cell, 11 runs (18 atoms, 175 k-points, spin-polarised): from 90 s (1 step) to 6.0 min (7 steps) on 16 vCPUs (AMD EPYC), summing to 41 min.", "r²SCAN+U single point with band energies, 3 runs (18 atoms, 175 k-points, bands at 299 k-points, spin-polarised): 89 s to 2.1 min each on 16 vCPUs (AMD EPYC), summing to 5.2 min.", "Together these used 12 vCPU-hours."]}}